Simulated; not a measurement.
{"formula": "Zr4RhPd", "space_group": "P4/mcc", "property": "orbital make-up of the electronic states", "method": {"name": "r²SCAN, with Löwdin's projections of the states", "program": "our DFT code", "known_error": "In our tests on 61 crystals, our DFT code and VASP agreed within 0.05 eV on a centre and 1 point on a share nine times in ten, but another choice of orbitals often changes a share by 10 to 60% of itself, and typically moves a centre by 0.1 eV, or by 0.3 for an early metal's d and 0.7 for a metal's p."}, "notes": ["Our DFT code projects the states on free atoms' orbitals, made orthogonal by Löwdin's method, and our own script averages over energy, so counts and shares are approximate.", "A shell's centre is the mean energy of the middle 80% of its filled states, over all its element's atoms, and its marks are the means around their 10% and 90% points. Its count includes its share of the bonds, so a formally empty shell has one too.", "Energies are from the Fermi level, and states are counted down to −12 eV, or −17 for Zr 4d. A shell may have gaps between its marks, so its centre is a mean and needn't be a level. Weight in a distant band can pull a mark far out, and the centre too.", "Densities of states are of both spins, and are converged to about 5%, except beside narrow peaks and in dips. Those at the Fermi level are averaged over about 0.1 eV, so beside a steep edge they take in its tail.", "The rest of the states lies in shells that aren't named, such as most elements' outer s, or in no orbital, as between the atoms. Most metals' empty p shells aren't projected on, so their neighbours' counts and shares take in part of that weight."], "values": {"filled_shells": {"Zr 4d": {"electrons_per_atom": 3.0, "centre_eV": -1.59, "lower_mark_eV": -4.1, "upper_mark_eV": -0.2}, "Rh 4d": {"electrons_per_atom": 8.3, "centre_eV": -3.17, "lower_mark_eV": -4.3, "upper_mark_eV": -1.6}, "Pd 4d": {"electrons_per_atom": 9.2, "centre_eV": -3.95, "lower_mark_eV": -4.9, "upper_mark_eV": -2.6}}, "states_at_the_fermi_level_per_eV_per_atom": 1.2, "mean_states_per_eV_per_atom_in_ranges_from_the_fermi_level": {"−1.5 to 0 eV": 0.98, "−0.3 to 0 eV": 1.24, "0 to 0.3 eV": 1.07, "0 to 1.5 eV": 0.96}, "shares_at_the_fermi_level_percent": {"Zr 4d": 74, "Rh 4d": 7, "Pd 4d": 2, "the rest": 17}, "states_at_the_fermi_level_per_eV_per_atom_of_its_element": {"Zr 4d": 1.34, "Rh 4d": 0.47, "Pd 4d": 0.16}}, "structure": {"cell": {"a": 6.591, "c": 5.521}, "sites": [["Zr", "8m", 0.1567, 0.3334, 0], ["Rh", "2a", 0, 0, 0.25], ["Pd", "2c", 0.5, 0.5, 0.25]], "relaxed_in": "r²SCAN", "starting_structure": "a calculated one from the Alexandria database"}, "ground_state": {"method": "r²SCAN", "program": "our DFT code", "energy_above_hull_meV_per_atom": 10, "magnetic_order": "none"}, "notes_on_the_results": {"notes": ["Within 1.5 eV of the Fermi level the density of states, per eV and atom and averaged over about 0.1 eV, is highest (1.55) at −0.45 eV. It stays above half of that from −0.93 to +0.33 eV. Within 1.5 eV of the Fermi level it is lowest (0.54) at −1.30 eV.", "The remaining notes are on the crystal's structure and ground state.", "The crystal lies 10 meV per atom above another structure of this formula, one from OQMD in space group Cmmm."]}, "run_times": {"this_property": ["Our DFT code, r²SCAN single point with density of states (12 atoms, 252 k-points, 1,200-point k-mesh for the density of states): 34 s on 16 vCPUs (Intel Xeon)."]}}